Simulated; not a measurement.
{"formula": "EuAgTiO4", "space_group": "Pbcm", "property": "band gap", "method": {"name": "HSE06, without phonons or spin–orbit coupling", "program": "dft", "known_error": "We have no test on trivalent europium, whose empty 4f level may set the gap, and in our tests on three chalcogenides of divalent europium, whose gaps start from 4f levels, HSE06 was 1 to 1.5 eV narrower than the measured gap."}, "notes": ["The least direct gap is taken within one spin.", "HSE06's band edges were sought on its k-mesh, at points where the ground state's bands lie at or near their edges, and where its own levels pointed to a narrower gap. So a place that symmetry doesn't fix is usually taken from those bands, and is only rough.", "HSE06 with spin–orbit coupling isn't set up here for magnets.", "Spin–orbit coupling, which is left out, splits a partly filled f shell, and may change this gap markedly.", "Coordinates of k are in the reciprocal axes of the conventional cell.", "The remaining notes are on the crystal's structure and ground state.", "r²SCAN can make the volume of a compound of divalent Eu 5% too small. It also binds trivalent Eu too weakly, by about 0.6 eV for each Eu atom beyond its usual error, in our test against measurement.", "r²SCAN can choose the wrong magnetic order in a metal."], "caution": "The crystal's structure or ground state is in some doubt; see the notes after the results.", "values": {"band_gap_eV": 3.0, "gap_type": "indirect", "valence_top_at": "near k = (0.5, 0.48, 0.45)", "conduction_bottom_at": "Γ", "least_direct_gap_eV": 3.03, "least_direct_gap_at": "Γ", "band_gap_with_spin_orbit_eV": null}, "structure": {"cell": {"a": 12.95, "b": 5.312, "c": 5.226}, "sites": [["Ag", "4d", 0.0774, -0.0051, 0.25], ["Eu", "4d", 0.3944, -0.0197, 0.25], ["Ti", "4d", 0.2361, 0.4917, 0.25], ["O", "4c", 0.2837, 0.25, 0], ["O", "4c", 0.7372, 0.25, 0], ["O", "4d", 0.1, 0.4618, 0.25], ["O", "4d", 0.4323, 0.5499, 0.25]], "relaxed_in": "r²SCAN", "starting_structure": "a measured one from the Crystallography Open Database"}, "ground_state": {"method": "r²SCAN", "program": "dft", "energy_above_hull_meV_per_atom": 92, "band_gap_eV": 0.0, "magnetic_order": "ferromagnetic", "kind_of_order_is_decided_in_this_method": false}, "notes_on_the_results": {"notes": ["Both edges belong to the majority spin.", "The structure was relaxed as a metal's, since r²SCAN leaves it no gap.", "The remaining notes are on the crystal's structure and ground state.", "Started from a learned potential's guess instead, DFT relaxes the crystal into another form, with space group Pbcm and 13.61 Å³ per atom, which is 7 meV per atom lower, and which the energy above the hull doesn't count.", "Its Eu has a moment of about 6 μB, which marks it as trivalent, or nearly so. The real trivalent ion has no moment in its ground state, since its orbital moment, which is left out here, cancels its spin. r²SCAN also puts its one empty majority-spin 4f level at or just above the Fermi level, which closes any real gap or makes it far too narrow.", "The magnetic order is undecided, since the lowest states are too close to rank with confidence.", "r²SCAN puts europium's filled 4f states too high, which often closes a gap, and then makes its magnetic order unreliable. In that functional the crystal's electrons nearly fill whole bands, so the real one may well be a semiconductor."]}, "run_times": {"this_property": ["HSE06 single point with band energies (28 atoms, 75 k-points, bands at 8 k-points, spin-polarised): 1.8 min on 32 vCPUs (AMD EPYC)."]}}